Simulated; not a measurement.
{"formula": "FeSe2O5", "space_group": "Pbcn", "property": "effective masses", "method": {"name": "r²SCAN+U without spin–orbit coupling or phonons, as the bare bands' conductivity masses, averaged over each edge's carriers at 300 K", "program": "The DFT code and BoltzTraP2 26.3.1"}, "notes": ["A carrier's mass is the harmonic mean over directions.", "The distance to the next band is the least at one k-point, among the states within 0.1 eV of the edge.", "The moments are held in their order, which a real crystal may have lost at 300 K. Another order, even of nearly the same energy, can halve or double a heavy mass.", "Values are capped at 50 mₑ. A heavier mass is only rough, and the interpolation's noise can make it far too light.", "These masses can depend strongly on the U, and with the same U two codes differed by a quarter in one of our tests. Real carriers in such a crystal may hop as small polarons, which are left out.", "Coordinates of k are in the reciprocal axes of the conventional cell.", "The remaining notes are on the crystal's structure and ground state.", "In our tests on oxides, the gap in r²SCAN with a U missed measured ones by 0.5 eV on average, and was about as often too wide as too narrow.", "r²SCAN+U can choose the wrong magnetic order, or give one to a crystal that really has none."], "caution": "Some of these results are doubtful; see the notes after them.", "structure": {"cell": {"a": 6.804, "b": 10.526, "c": 6.21}, "sites": [["Fe", "4c", 0, 0.0584, 0.25], ["Se", "8d", 0.1321, 0.3452, 0.0354], ["O", "4c", 0, 0.4301, 0.25], ["O", "8d", 0.1558, 0.0709, 0.5523], ["O", "8d", 0.1919, 0.2099, 0.1589]], "relaxed_in": "r²SCAN+U (U = 2.5 eV on Fe)", "starting_structure": "a calculated one from the Alexandria database"}, "values": {"electron_mass_mₑ": 1.9, "electron_masses_by_direction_mₑ": {"along c": 1.2, "along b": 1.9, "along a": 4.2}, "electron_density_of_states_mass_mₑ": 2.1, "effective_density_of_conduction_states_at_300_K_per_cm3": 7.5e+19, "conduction_bottom_at": "Γ", "distance_to_the_next_conduction_band_of_its_spin_eV": 0.19, "hole_mass_mₑ": "over 50", "hole_masses_by_direction_mₑ": {"along c": 28, "along a": "over 50", "along b": "over 50"}, "hole_density_of_states_mass_mₑ": 24, "effective_density_of_valence_states_at_300_K_per_cm3": 2.9e+21, "valence_top_at": "near k = (0.17, 0.11, 0.47)", "distance_to_the_next_valence_band_of_its_spin_eV": 0.0}, "ground_state": {"method": "r²SCAN+U", "program": "dft", "energy_above_hull_meV_per_atom": 32, "magnetic_order": "antiferromagnetic"}, "notes_on_the_results": {"notes": ["Holes, whose edge lies at a point near k = (0.17, 0.11, 0.47): 27.8 mₑ along c, 53 along a and 680 along b, with a harmonic mean of 53. Their density-of-states mass, with all bands and valleys, is 23.6 mₑ. At the edge's own wavevector, the next band of its spin lies 0.02 eV lower. Among the states within 0.1 eV of the edge, that vertical distance falls to zero."], "on_the_method": {"known_error": "We have no test on magnets or on bands as narrow as its holes', whose masses depend strongly on the functional and the U, and whose real carriers often hop as small polarons."}}, "run_times": {"this_property": ["r²SCAN+U single point with band energies, 7 runs (32 atoms, 90 k-points, spin-polarised): from 29 s (bands at 1 k-point) to 2.1 min (bands at 320 k-points) on 16 vCPUs (AMD EPYC), summing to 9.4 min.", "BoltzTraP2, band interpolation and Boltzmann transport (32 atoms, 8 bands, 534 irreducible k-points): 14 s on 4 vCPUs (AMD EPYC).", "Together these used 2.5 vCPU-hours."]}}